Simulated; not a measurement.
{"formula": "Ni2HfSn", "space_group": "Fm-3m", "property": "orbital make-up of the electronic states", "method": {"name": "r²SCAN, with Löwdin's projections of the states", "program": "our DFT code", "known_error": "In our tests on 61 crystals, our DFT code and VASP agreed within 0.05 eV on a centre and 1 point on a share nine times in ten, but another choice of orbitals often changes a share by 10 to 60% of itself, and typically moves a centre by 0.1 eV, or by 0.3 for an early metal's d and 0.7 for a metal's p."}, "notes": ["Our DFT code projects the states on free atoms' orbitals, made orthogonal by Löwdin's method, and our own script averages over energy, so counts and shares are approximate.", "A shell's centre is the mean energy of the middle 80% of its filled states, over all its element's atoms, and its marks are the means around their 10% and 90% points. Its count includes its share of the bonds, so a formally empty shell has one too.", "Energies are from the Fermi level, and states are counted down to −12 eV, or −17 for Hf 5d, Sn 5s and Sn 5p. A shell may have gaps between its marks, so its centre is a mean and needn't be a level. Weight in a distant band can pull a mark far out, and the centre too.", "Densities of states are of both spins, and are converged to about 5%, except beside narrow peaks and in dips. Those at the Fermi level are averaged over about 0.1 eV, so beside a steep edge they take in its tail.", "The rest of the states lies in shells that aren't named, such as most elements' outer s, or in no orbital, as between the atoms. Most metals' empty p shells aren't projected on, so their neighbours' counts and shares take in part of that weight.", "These states are calculated without spin–orbit coupling, which would split Hf 5d and Sn 5p.", "The remaining notes are on the crystal's structure and ground state.", "A real form can lie above another if it is made at high pressure or temperature. DFT can also misrank two forms, as r²SCAN puts rutile above anatase, and hcp Co above bcc."], "values": {"filled_shells": {"Ni 3d": {"electrons_per_atom": 8.9, "centre_eV": -2.08, "lower_mark_eV": -3.4, "upper_mark_eV": -0.8}, "Hf 5d": {"electrons_per_atom": 3.3, "centre_eV": -3.08, "lower_mark_eV": -6.6, "upper_mark_eV": -0.7}, "Sn 5s": {"electrons_per_atom": 1.3, "centre_eV": -8.96, "lower_mark_eV": -10.3, "upper_mark_eV": -5.1}, "Sn 5p": {"electrons_per_atom": 3.1, "centre_eV": -4.16, "lower_mark_eV": -6.3, "upper_mark_eV": -1.3}}, "states_at_the_fermi_level_per_eV_per_atom": 0.47, "mean_states_per_eV_per_atom_in_ranges_from_the_fermi_level": {"−1.5 to 0 eV": 0.71, "−0.3 to 0 eV": 0.69, "0 to 0.3 eV": 0.34, "0 to 1.5 eV": 0.31}, "shares_at_the_fermi_level_percent": {"Ni 3d": 52, "Hf 5d": 29, "Sn 5p": 11, "Sn 5s": 1, "the rest": 7}, "states_at_the_fermi_level_per_eV_per_atom_of_its_element": {"Ni 3d": 0.49, "Hf 5d": 0.55, "Sn 5s": 0.015, "Sn 5p": 0.2}}, "structure": {"cell": {"a": 6.227}, "sites": [["Ni", "8c", 0.25, 0.25, 0.25], ["Hf", "4a", 0, 0, 0], ["Sn", "4b", 0.5, 0.5, 0.5]], "relaxed_in": "r²SCAN", "starting_structure": "a measured one from the Crystallography Open Database"}, "ground_state": {"method": "r²SCAN", "program": "our DFT code", "energy_above_hull_meV_per_atom": 71, "magnetic_order": "none"}, "notes_on_the_results": {"notes": ["Within 1.5 eV of the Fermi level the density of states, per eV and atom and averaged over about 0.1 eV, is highest (1.70) at −0.85 eV. It stays above half of that from −0.97 to −0.63 eV. Within 1.5 eV of the Fermi level it is lowest (0.11) at −1.25 eV.", "The remaining notes are on the crystal's structure and ground state.", "Another structure of this formula, one from OQMD in space group P6_3/mmc, lies 25 meV per atom below the crystal."]}, "run_times": {"this_property": ["Our DFT code, r²SCAN single point with density of states (4 atoms, 10×10×10 k-mesh, 18×18×18 k-mesh for the density of states): 13 s on 4 vCPUs (AMD EPYC)."]}}